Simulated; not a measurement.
{"formula": "Y3AuZn8", "space_group": "R3m", "property": "orbital make-up of the electronic states", "method": {"name": "r²SCAN, with Löwdin's projections of the states", "program": "our DFT code", "known_error": "In our tests on 61 crystals, our DFT code and VASP agreed within 0.05 eV on a centre and 1 point on a share nine times in ten, but another choice of orbitals often changes a share by 10 to 60% of itself, and typically moves a centre by 0.1 eV, or by 0.3 for an early metal's d and 0.7 for a metal's p."}, "notes": ["Our DFT code projects the states on free atoms' orbitals, made orthogonal by Löwdin's method, and our own script averages over energy, so counts and shares are approximate.", "A shell's centre is the mean energy of the middle 80% of its filled states, over all its element's atoms, and its marks are the means around their 10% and 90% points. Its count includes its share of the bonds, so a formally empty shell has one too.", "In our tests against measurement (in arXiv:1505.05245 and arXiv:2007.11150), r²SCAN put the d states of Zn and Cd 1.6 to 3.2 eV too high.", "Energies are from the Fermi level, and states are counted down to −12 eV, or −17 for Y 4d and Zn 3d. A shell may have gaps between its marks, so its centre is a mean and needn't be a level. Weight in a distant band can pull a mark far out, and the centre too.", "Densities of states are of both spins, and are converged to about 5%, except beside narrow peaks and in dips. Those at the Fermi level are averaged over about 0.1 eV, so beside a steep edge they take in its tail.", "The d shell of Y is wide enough to take in part of the neighbours' states, so its weight in the filled states and at the Fermi level can be too high.", "These states are calculated without spin–orbit coupling, which would split Au 5d."], "caution": "Some of these results are doubtful; see the notes after them.", "values": {"filled_shells": {"Y 4d": {"electrons_per_atom": 2.8, "centre_eV": -2.16, "lower_mark_eV": -6.4, "upper_mark_eV": -0.3}, "Au 5d": {"electrons_per_atom": 9.7, "centre_eV": -4.8, "lower_mark_eV": -5.6, "upper_mark_eV": -3.9}, "Zn 3d": {"electrons_per_atom": 10.0, "centre_eV": -7.58, "lower_mark_eV": -8.2, "upper_mark_eV": -7.1}}, "states_at_the_fermi_level_per_eV_per_atom": 0.43, "mean_states_per_eV_per_atom_in_ranges_from_the_fermi_level": {"−1.5 to 0 eV": 0.44, "−0.3 to 0 eV": 0.41, "0 to 0.3 eV": 0.33, "0 to 1.5 eV": 0.49}, "shares_at_the_fermi_level_percent": {"Y 4d": 56, "Zn 3d": 2, "Au 5d": 1, "the rest": 41}, "states_at_the_fermi_level_per_eV_per_atom_of_its_element": {"Y 4d": 0.97, "Au 5d": 0.066, "Zn 3d": 0.011}}, "structure": {"cell": {"a": 5.3, "c": 26.444}, "sites": [["Y", "3a", 0, 0, 0], ["Y", "3a", 0, 0, 0.1274], ["Y", "3a", 0, 0, 0.5125], ["Au", "3a", 0, 0, 0.63], ["Zn", "3a", 0, 0, 0.3161], ["Zn", "3a", 0, 0, 0.8178], ["Zn", "9b", 0.1654, 0.8346, 0.3998], ["Zn", "9b", 0.1666, 0.8334, 0.9005]], "relaxed_in": "r²SCAN", "starting_structure": "a calculated one from the Alexandria database"}, "ground_state": {"method": "r²SCAN", "program": "our DFT code", "energy_above_hull_meV_per_atom": 111, "magnetic_order": "none"}, "notes_on_the_results": {"notes": ["Within 1.5 eV of the Fermi level the density of states, per eV and atom and averaged over about 0.1 eV, is highest (0.76) at +0.65 eV. Within 1.5 eV of the Fermi level it is lowest (0.30) at +0.20 eV.", "The rest of the states lies in shells that aren't named, such as most elements' outer s, or in no orbital, as between the atoms. At the Fermi level it is so large that the named shells are a poor description. Most metals' empty p shells aren't projected on, so their neighbours' counts and shares take in part of that weight."]}, "run_times": {"this_property": ["Our DFT code, r²SCAN single point with density of states (12 atoms, 8×8×8 k-mesh, 15×15×15 k-mesh for the density of states): 2.1 min on 16 vCPUs (Intel Xeon)."]}}